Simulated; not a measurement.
{"formula": "LaTa3O9", "space_group": "C2/m", "property": "point defect", "of": {"defect": "interstitial Ta"}, "method": {"name": "HSE06 supercell at one k-point, with the atoms held where r²SCAN left them after a search in PBEsol, and corrected for its size", "program": "VASP 6.6.1, with our DFT code for the band gap and the permittivities, and pydefect 0.10.1 for the correction"}, "notes": ["Charges from +5 to +1 were calculated, in a supercell of 78 atoms whose images lie 9.7 Å apart. There, at one mean-value k-point, away from Γ, VASP relaxed 13 defect structures with PBEsol, and then, with r²SCAN, the best at each charge that the defect held. A relaxation stops, often at its first step in the second functional, once it is predicted to gain under 4 meV more in the first or 8 meV in the second, and that gain is counted. One that runs out of steps may have up to 50 meV left. The size correction (after Kumagai and Oba) uses a static permittivity of 58 to 131 by axis.", "Each charge's spin was chosen at a k-point that splits degenerate levels, and in PBEsol unless another came close there, so a higher one may be the true one. Only its likeliest places were calculated, so a lower one may have been missed. Only the nearest neighbours are listed, so longer bonds may be left out.", "In such a compound of Ta, HSE06's gap may be too wide as well as too narrow, and the levels' depths err with it.", "The remaining notes are on the crystal's structure and ground state.", "The gap in r²SCAN is typically 20 to 30% too narrow, by our tests."], "caution": "Some of these results are doubtful; see the notes after them.", "values": {"host_band_gap_eV": 3.79, "stable_charges": null, "transition_levels": [{"charges": "+5/+4", "above_valence_band_eV": 3.21, "below_conduction_band_eV": 0.59}, {"charges": "+4/+3", "above_valence_band_eV": null, "below_conduction_band_eV": null}, {"charges": "+3/+2", "above_valence_band_eV": null, "below_conduction_band_eV": null}, {"charges": "+2/+1", "above_valence_band_eV": null, "below_conduction_band_eV": null}, {"charges": "+1/0", "above_valence_band_eV": null, "below_conduction_band_eV": null}]}, "structure": {"cell": {"a": 16.651, "b": 5.541, "c": 9.689, "beta": 125.02}, "sites": [["La", "4i", 0.1681, 0, 0.0008], ["Ta", "4i", 0.0846, 0, 0.2518], ["Ta", "4i", 0.2473, 0, 0.734], ["Ta", "4i", 0.424, 0, 0.26], ["O", "2a", 0, 0, 0], ["O", "2d", 0, 0.5, 0.5], ["O", "4i", 0.1656, 0, 0.4963], ["O", "4i", 0.3248, 0, 0.0004], ["O", "8j", 0.0091, 0.2406, 0.7673], ["O", "8j", 0.165, 0.2412, 0.233], ["O", "8j", 0.1734, 0.2495, 0.7703]], "relaxed_in": "r²SCAN", "starting_structure": "a calculated one from the Materials Project"}, "ground_state": {"method": "r²SCAN", "program": "our DFT code", "energy_above_hull_meV_per_atom": 16, "magnetic_order": "none"}, "notes_on_the_results": {"notes": ["VASP then ran HSE06 on four of the defect's structures and on the perfect cell, with the atoms held. Those are the states that were stable in r²SCAN or might become so, with any other spin that lay lowest in PBEsol but that neither of the two could hold, and the hybrid hasn't tested any other charge. The valence-band top is the perfect cell's highest level, moved by r²SCAN's step from its k-point to the true top, and the gap of 3.8 eV is HSE06's by our DFT code. These values leave out spin–orbit coupling, which narrows the ground state's gap by 0.05 eV.", "As the Fermi level rises through the gap, the defect's charge seems to go from +5 to +4, then +3, then +2, then +1, then 0. (+5/+4) lies 3.21 eV above the valence-band top and 0.59 eV below the conduction-band bottom. (+4/+3) isn't settled: at a charge of +3, a further electron may well be held like the one before it, but this method can't show by how much. (+3/+2) isn't settled: at a charge of +3, a further electron may well be held like the one before it, but this method can't show by how much. (+2/+1) isn't settled: at a charge of +2, a further electron may well be held like the one before it, but this method can't show by how much. (+1/0) isn't settled: at a charge of +1, a further electron may well be held like the one before it, but this method can't show by how much. It isn't known whether the defect can turn negative.", "Counting from the valence-band top, the study from r²SCAN's energies, in the same gap, has (+5/+4) at 2.95 eV; (+4/+3) not settled; (+3/+2) not settled; (+2/+1) not settled; (+1/0) not settled. That study's energy at a charge of +4 isn't plain r²SCAN's, whose self-interaction tends to spread a carrier. The trapped electron's energy is taken from its orbital, as calculated in the same structure without that carrier. Not all of that study's levels are settled.", "At a charge of +4, with one unpaired electron and 90% of the atoms' spin on one Ta, it has 7 O at 2.10 to 2.32 Å. At a charge of +5, it has 7 O at 2.01 to 2.22 Å.", "In HSE06 some of the charge is in a band at a charge of +2, so that state is left out.", "With self-interaction taken out, the study in r²SCAN traps an electron 0.84 eV from the conduction-band bottom, at a charge of +4. Methods can differ by half an eV or more on such a carrier, even on one structure.", "Where Ta has a partly filled d or f shell, its levels are less sure, since its structures and spins come from semilocal functionals, and a hybrid too can misplace such a shell. At a charge of +5 the correction for the cell's size is 1.2 eV. It takes the charge as a point, and hasn't been tested here at so high a charge, so what rests on that state is less sure than usual.", "The remaining notes are on the crystal's structure and ground state.", "The crystal lies 16 meV per atom above another structure of this formula, one built by analogy with a form of PrTa₃O₉, in space group P2_1/m.", "Another structure of this formula, a measured one (COD 1540895) in space group Pnma, lies 12 meV per atom below the crystal."], "on_the_method": {"known_error": "This sort of defect wasn't checked systematically, but donors' levels deeper than 0.1 eV were 0.3 eV from measured ones on average, and anion vacancies' 0.5 eV."}}, "run_times": {"this_property": ["Our DFT code, r²SCAN single point (26 atoms, 36 k-points): 16 s on 4 vCPUs (AMD EPYC).", "Our DFT code, HSE06 single point with band energies (26 atoms, 36 k-points, bands at 4 k-points): 4.8 min on 16 vCPUs (AMD EPYC).", "Our DFT code, r²SCAN single point with band energies (26 atoms, 72 k-points, bands at 4 k-points): 10 s on 16 vCPUs (AMD EPYC).", "Our DFT code, r²SCAN DFPT Γ-point phonons, permittivity and Born charges with their ground state (26 atoms, 36 k-points, further k-points of its own for the field's response): 1.9 min on 16 vCPUs (AMD EPYC).", "Our DFT code, r²SCAN DFPT Γ-point phonons with their ground state (26 atoms, 108 k-points): 2.4 min on 16 vCPUs (AMD EPYC).", "pydefect, finite-size charge corrections, 29 runs: 2 to 6 s each on 4 vCPUs, summing to 77 s.", "Its runs, timed or not, include those on the perfect crystal, and the semilocal search for the defect's structures."]}}